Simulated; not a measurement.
{"step": "SiH3CH3* → CH3* + SiH3*", "covered_by": "I*, 10 in the cell, or 6.5 a nm²", "face": "TaSi₂(10-12)", "about": "Part of a network of reactions for the thermal atomic layer deposition of TaSi2 on itself. The slab was cut from the crystal at rev-vdW-DF2's lattice (a = 4.800, c = 6.586 Å), and is 7.6 Å thick, with its lowest 52% of atoms held and Si outermost. In rev-vdW-DF2 it had the lowest surface energy of 24 endings of 6 low-index faces that aren't polar, each in its smallest cell, at chemical potentials midway between those of the film's equilibria with its two neighbouring solids. In rev-vdW-DF2's tests of this slab with Cl, CO and an adatom, a finer k-mesh than the energies' moved an energy of adsorption by up to 0.009 eV (0.6%), a wider cell (where the site was the same) by 0.01 eV (0.7%), and more held layers by 0.06 eV (3.8%), where the percentages are of those energies' mean size.", "method": "Plane-wave PAW DFT in our DFT code. rev-vdW-DF2 made the structures and vibrations, from starts that learned potentials proposed, and r²SCAN+rVV10, optB88-vdW and RPBE are single points on those structures. optB88-vdW is close kin to rev-vdW-DF2, so their agreement shows little. RPBE has no dispersion, so it binds large fragments too weakly, to the slab and to each other. A star marks what is adsorbed. Energies are electronic, with no zero-point energy unless they say so. PET-MAD ran with D3 dispersion. The slab is Ta27Si60, with its lowest 45 atoms held, in a cell of 1.53 nm² by 25 Å, with a dipole correction. Its k-mesh is 2×2 shifted for structures and 3×3 shifted for energies, which are extrapolated from a Gaussian smearing of 0.2 eV. Each energy had a search for lower electronic states. rev-vdW-DF2's also tested for a magnet, and the other methods have spin only where it found one. In a bond or a structure the slab's atoms are marked (s) and the layer's (l), and z is from the slab's highest atom under the layer alone. Atoms count as bonded within 1.22 times the sum of their covalent radii plus 0.1 Å, and hollows of different stacking aren't told apart. Wavenumbers are with the slab held still, so by the reduced mass the stretch of a bond to one of its atoms is too low, by up to about half where that atom is much the lighter. The layer is held still too, so the stretch of a heavy atom's bond to one of its light atoms can be several times too low. The layer's copies are spectators, and whatever the equation names is added to them. Every structure has that same count, which stay whole on the slab but are arranged anew, and its energy is taken against the layer alone, as its own search arranged it, which needn't be the lowest way. What is added can squeeze the spectators into the rest of a small cell, which can cost more than on a wide face at this coverage. Only a metal atom that is added, bare or in a complex, may bond to spectators, and not if one of its ligands is their like. Any other bond to one counts as another species, and so as another step. Whether such a layer would form, or last at a process's temperature, isn't tested here. Each reactant and product is at its lowest found, in a cell of its own with the whole layer. But SiH3CH3* was sought by landing the free molecule, so a lower form may lie behind a barrier. A path may pass through such a form, and the values still count from the given one.", "the_layer_alone_in_rev-vdW-DF2": {"copies_by_their_bonds": {"I to 1 Si and 1 Ta": 5, "I to 1 Si": 4, "I to 1 Ta": 1}, "it_rebuilds_the_face": "It moves atoms of the slab by up to about 0.8 Å."}, "search": "The learned potential PET-MAD began 18 scans and 40 guesses with the bonds half made, tried tops in 112 further arrangements of the spectators, and refined the lowest. Another search began from a low pose of SiH3CH3* that DFT had relaxed. DFT tried only the lowest few paths, and a lower one may exist. Moves between sites, of the spectators too, are taken to be faster than the step.", "known_errors": ["Against 15 barriers of small molecules on Ru, Rh, Ir and NiAl, derived from measurements (three are those of functionals that match molecular beams, one of them RPBE), the mean absolute error was 0.41 eV (46% of the mean size) in rev-vdW-DF2, 0.50 (55%) in r²SCAN+rVV10, 0.35 (39%) in optB88-vdW and 0.16 (18%) in RPBE. On average rev-vdW-DF2 put the 7 from the gas 0.56 eV (77%) too low, the 5 splittings on the surface 0.29 eV (31%) too low and the 3 recombinations 0.28 eV (22%) too high. In rev-vdW-DF2, 29 differences between them of over 0.2 eV (0.87 on average) were 58% off, and 86% had the right sign. So rev-vdW-DF2 missed our pass mark (0.2 eV and 25%, with differences under 50% off and 85% right in sign). RPBE met it. Trends between faces are barely tested. No measured case had a halogen, a precursor or a large ligand, or was on Mo or a silicide.", "That check is of clean faces. Among spectators only two values were checked, water's binding among O on Ru and CO's barrier to burning among O on Rh (with 0.44 of a layer, against the measured 0.5), and the mean absolute error was 0.18 eV (20% of the mean size) in rev-vdW-DF2, 0.33 (37%) in r²SCAN+rVV10, 0.18 (21%) in optB88-vdW and 0.27 (30%) in RPBE. These are too few for a pass.", "A lower arrangement may exist. A fragment that is no step's reactant has seldom had such a start.", "Of 161 random states and tops on covered faces, a search twice as long from another seed found one lower by over 0.1 eV for 29 (18%), by 1.12 eV at most, and only a higher one for 25. It found one for 1 of the 2 that had none.", "In 14 random cases with no spin in the narrower cells, VASP's r²SCAN+rVV10 gave the saddles' heights over their two ends within 0.008 eV of this program's on average (1.0% of their mean size), and 0.04 eV at worst."], "outcome": "On the lowest proposed path DFT couldn't converge this step's saddle, so the barrier is only an estimate, which may be too high or too low. The top is no stationary point: DFT relaxed it with its reacting coordinates held where PET-MAD's path was highest, and with springs on any other bond within the adsorbate that was about to part. ", "reaction_energy_eV": {"covered": {"rev-vdW-DF2": 1.41, "r²SCAN+rVV10": 1.35, "optB88-vdW": 1.71, "RPBE": 2.48, "range": "1.13 eV, 65% of their mean size (0.36 eV without RPBE)", "signs": "agree"}}, "entrance": {"about": "A rough estimate of what it costs to get through the layer. PET-MAD pressed the molecule through the layer onto the slab and lifted it off in several ways, and DFT relaxed only the highest point of the lowest one or two, with the height of its centre held and springs that keep its bonds from stretching far, which can raise it. A point whose layer then moved by over 0.8 Å is passed over, so the easiest way in may be lower. It lay 1.8 Å from the slab. That is no saddle, it includes any rearranging of the layer, and the factor has no entropy. In rev-vdW-DF2 it takes 1.9 eV/Å to hold it there, so it's on a steep slope, and the top lies elsewhere.", "above_the_free_molecule_eV": {"r²SCAN+rVV10": 1.2, "optB88-vdW": 1.42, "RPBE": 2.65, "signs": "agree"}, "°C": [200, 300, 400], "log10_Boltzmann_factor": {"rev-vdW-DF2": [-13.4, -11.1, -9.4], "r²SCAN+rVV10": [-12.8, -10.5, -9.0], "optB88-vdW": [-15.1, -12.5, -10.6], "RPBE": [-28.2, -23.3, -19.8], "range": [15.4, 12.8, 10.8], "range_without_RPBE": [2.3, 2.0, 1.6]}}, "in_rev-vdW-DF2": {"apart": {"SiH3CH3*": "it lies clear of the slab", "CH3*": "C to 1 Si", "SiH3*": "Si to 2 Si and 2 Ta; H to 1 Ta (×2)"}, "at_the_top": {"bonds_to_the_slab_Å": {"C1–Si(s)": [1.99], "Si5–Si(s)": [2.43], "Si5–Ta(s)": [2.52, 2.59], "H6–Ta(s)": [1.85], "H7–Ta(s)": [1.84]}, "own_bonds_Å": {"C1–H2": 1.11, "C1–H3": 1.09, "C1–H4": 1.1, "C1–Si5": 2.35, "Si5–H6": 1.77, "Si5–H7": 1.69, "Si5–H8": 1.48}, "bader_charge_e": -0.84, "bader_charges_e": {"C1": -0.78, "H2": 0.07, "H3": 0.06, "H4": 0.04, "Si5": 1.42, "H6": -0.48, "H7": -0.55, "H8": -0.61}, "work_function_eV": {"the_layer_alone": 4.92, "with_it": 4.82}, "wavenumbers_cm-1": "22i 120 174 239 263 342 436 520 604 625 685 745 807 844 1167 1243 1347 1373 1589 1625 2195 2874 2931 3066", "to_the_nearest_spectators_Å": ["H6–I(l) 2.80", "C1–I(l) 3.22", "H6–I(l) 3.29"]}}, "notes": ["The clean face's top is no saddle.", "In RPBE the reactant lies above the free molecule at this structure, so barriers and rates from that state mean little there."], "doubts": ["Some of these results are doubtful; see the notes after them."], "notes_on_the_results": {"doubts": ["SiH3CH3*, with the layer, moves an atom of the slab by about 0.81 Å, so it doesn't simply lie on the face as that was cut.", "In rev-vdW-DF2 5 of 6 starts of SiH3CH3* didn't stay as they were. The lowest of those bonded to a spectator, or changed or pushed off one, 0.05 eV below the given state, which may be short-lived.", "CH3*, with the layer, moves an atom of the slab by about 1.31 Å, so it doesn't simply lie on the face as that was cut.", "In rev-vdW-DF2 1 of 3 starts of CH3* didn't stay as they were. The lowest of those bonded to a spectator, or changed or pushed off one, 0.11 eV above the given state.", "SiH3*, with the layer, moves an atom of the slab by about 1.07 Å, so it doesn't simply lie on the face as that was cut.", "In rev-vdW-DF2 1 of 5 starts of SiH3* didn't stay as they were. The lowest of those bonded to a spectator, or changed or pushed off one, 0.12 eV above the given state.", "The top, with the layer, moves an atom of the slab by about 0.95 Å, so it doesn't simply lie on the face as that was cut."]}, "run_times": ["a search for a fragment's layers with the learned potential PET-MAD (103 atoms): 1,424 s on 16 vCPUs (AMD EPYC).", "anneals by molecular dynamics, and relaxations with a learned potential, and not DFT (97 atoms): 120 s on one shared H100.", "relaxations with a learned potential, and not DFT (97 atoms): 1 s on one shared H100.", "rev-vdW-DF2 relaxation of a slab in our DFT code, 5 runs (97 atoms): 125 to 164 s each on 16 vCPUs (AMD EPYC).", "rev-vdW-DF2 single point on a slab in our DFT code, with a search for lower electronic states, 4 runs (97 to 105 atoms): 39 to 642 s each on 16 vCPUs (AMD EPYC).", "a search for a fragment's poses with the learned potential PET-MAD (95 atoms): 370 s on 16 vCPUs (AMD EPYC).", "a search for a step's saddles with the learned potential PET-MAD, 3 runs (95 to 105 atoms): 1,265 to 4,070 s each on 16 vCPUs (AMD EPYC, Intel Xeon).", "a search for a fragment's poses among spectators with the learned potential PET-MAD (105 atoms): 1,396 s on 16 vCPUs (AMD EPYC).", "rev-vdW-DF2 search for a saddle and its ends in our DFT code, with the learned potential PET-MAD choosing the steps, 2 runs (105 atoms): 1,448 to 3,317 s each on 16 vCPUs (AMD EPYC, Intel Xeon).", "r²SCAN+rVV10 single point on a slab in our DFT code, with a search for lower electronic states, 2 runs (97 to 105 atoms): 289 to 321 s each on 16 vCPUs (AMD EPYC).", "optB88-vdW single point on a slab in our DFT code, with a search for lower electronic states, 2 runs (97 to 105 atoms): 102 to 110 s each on 16 vCPUs (AMD EPYC).", "RPBE single point on a slab in our DFT code, with a search for lower electronic states, 2 runs (97 to 105 atoms): 97 to 149 s each on 16 vCPUs (AMD EPYC, Intel Xeon).", "rev-vdW-DF2 force constants of an adsorbate by finite differences in our DFT code, 2 runs (105 atoms): 583 to 639 s each on 16 vCPUs (AMD EPYC, Intel Xeon)."]}